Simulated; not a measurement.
{"fragment": "CHCCHCCH", "formula": "C5H3", "face": "IrAl(110)", "about": "Part of a network of reactions for the thermal atomic layer deposition of IrAl on itself. The slab was cut from the crystal at rev-vdW-DF2's lattice (a = 3.006 Å), and is 6.5 Å thick, with its lowest 50% of atoms held and Al and Ir outermost. In rev-vdW-DF2 it had the lowest surface energy, by only 1 to 3%, of 8 endings of 5 low-index faces that aren't polar, each in its smallest cell, at chemical potentials midway between those of the film's equilibria with its two neighbouring solids. In rev-vdW-DF2's tests of this slab with Cl, CO and an adatom, a finer k-mesh than the energies' moved an energy of adsorption by up to 0.04 eV (2.2%), a wider cell (where the site was the same) by 0.02 eV (1.0%), and more held layers by 0.08 eV (4.1%), where the percentages are of those energies' mean size.", "method": "Plane-wave PAW DFT. rev-vdW-DF2 made the structures and vibrations, from starts that learned potentials proposed, and r²SCAN+rVV10, optB88-vdW and RPBE are single points on those structures. optB88-vdW is close kin to rev-vdW-DF2, so their agreement shows little, and RPBE has no dispersion, so it binds large fragments too weakly. A star marks what is adsorbed. Each fragment is alone in its cell on a clean face, where a film that grows is crowded and rough. Energies are electronic, with no zero-point energy unless they say so. The slab is Al32Ir32, with its lowest 32 atoms held, in a cell of 1.02 nm² by 22.5 Å, with a dipole correction. Its k-mesh is 2×2 shifted for structures and 3×3 for energies, which are extrapolated from a Gaussian smearing of 0.2 eV. Each energy had a search for lower electronic states. rev-vdW-DF2's also tested for a magnet, and the other methods have spin only where it found one. Free molecules and solids were relaxed in rev-vdW-DF2 too, in cells and meshes of their own, and each method has one cutoff for them and the slab. Atoms count as bonded within 1.22 times the sum of their covalent radii plus 0.1 Å, and hollows of different stacking aren't told apart. Wavenumbers are with the slab held still, so by the reduced mass the stretch of a bond to one of its atoms is too low, by up to about half where that atom is much the lighter.", "search": "The learned potential PET-MAD relaxed 112 starts, which were made by docking it at random sites. It then tried 96 changes to the lowest. Another learned potential relaxed 144 more starts. DFT relaxed 5 of the proposed structures.", "known_errors": ["Against 9 binding energies of H, O and small molecules on Ru, Rh and Ir, derived from measurements, the mean absolute error was 0.33 eV (29% of the mean size) in rev-vdW-DF2, 0.49 (43%) in r²SCAN+rVV10, 0.33 (29%) in optB88-vdW and 0.29 (25%) in RPBE. In rev-vdW-DF2, all of them were too strong. RPBE's error is mostly that of NH₃ and two alkanes, which it binds too weakly or not at all. In rev-vdW-DF2, 7 differences between them of over 0.2 eV (0.61 on average) were 25% off, and 100% had the right sign. So rev-vdW-DF2 missed our pass mark (0.2 eV and 25%, with differences under 50% off and 85% right in sign). Trends between faces are barely tested. No measured case had a halogen, a precursor or a large ligand, or was on Mo or a compound.", "A random 75 early fragments were searched again, about three times as hard and from another seed. In rev-vdW-DF2 that found a state over 0.1 eV lower (3% of a mean formation energy) in 6 of them, by at most 0.8 eV. The larger ones among them had had about 50 to 65 starts on PET-MAD, where later ones have 112."], "first_starts_that_became_something_else_on_PET-MAD": {"cyclo[CCHCCHCH]*": 1, "cyclo[C(CH)CHCCH]*": 1, "cyclo[CCH(CCH)CH]*": 1}, "formation_energy_eV": {"reaction": "5 CH4(g) → CHCCHCCH* + 8.5 H2(g)", "rev-vdW-DF2": 6.26, "r²SCAN+rVV10": 6.84, "optB88-vdW": 6.44, "RPBE": 7.88, "range": "1.62 eV, 24% of their mean size (0.58 eV without RPBE)", "signs": "agree"}, "in_rev-vdW-DF2": {"bonded": "C to 2 Ir; C to 1 Al and 1 Ir (×3); C to 1 Al", "bonds_to_the_slab_Å": {"C1–Ir(s)": [2.1, 2.26], "C3–Ir(s)": [2.1], "C3–Al(s)": [2.25], "C4–Al(s)": [2.51], "C6–Ir(s)": [2.1], "C6–Al(s)": [2.18], "C7–Ir(s)": [2.13], "C7–Al(s)": [2.19]}, "own_bonds_Å": {"C1–H2": 1.1, "C1–C3": 1.41, "C3–C4": 1.37, "C4–H5": 1.1, "C4–C6": 1.49, "C6–C7": 1.38, "C7–H8": 1.1}, "bader_charge_e": -1.39, "bader_charges_e": {"C1": -0.24, "H2": 0.06, "C3": -0.47, "C4": -0.06, "H5": 0.07, "C6": -0.42, "C7": -0.39, "H8": 0.05}, "work_function_eV": {"clean": 5.22, "with_it": 4.61}, "d_band_centre_of_the_bonded_atoms_when_clean_eV": -1.69, "largest_move_of_a_slab_atom_Å": 0.24, "wavenumbers_cm-1": "211 217 283 285 353 415 435 455 549 566 614 754 789 792 926 998 1082 1090 1213 1401 1548 2975 3008 3024", "poses_and_their_eV_above_it_on_the_structures_mesh": [["C to 2 Ir; C to 1 Al and 1 Ir (×3); C to 1 Al", 0.0], ["C to 2 Al and 1 Ir (×4)", 0.3], ["C to 2 Al and 1 Ir (×2); C to 1 Ir; C to 2 Ir; C to 1 Al and 1 Ir", 0.42], ["C to 1 Al and 2 Ir (×2); C to 1 Al and 1 Ir (×2); C to 1 Al", 0.54]], "structure_Å": "C1 0.00 0.00 1.54; H2 -0.60 0.39 2.38; C3 1.41 0.14 1.55; C4 2.59 -0.31 2.08; H5 2.59 -1.01 2.92; C6 3.87 0.01 1.40; C7 4.76 1.04 1.53; H8 4.75 1.72 2.39; Ir(s) 0.84 1.28 -0.12; Ir(s) -0.75 -1.05 -0.10; Al(s) 1.89 -1.29 -0.11; Al(s) 3.44 1.46 -0.17; Ir(s) 4.47 -1.17 -0.23; Ir(s) 6.10 1.18 -0.12"}, "run_times": ["a search for a fragment's poses with the learned potential PET-MAD (72 atoms): 291 s on 16 vCPUs (AMD EPYC).", "relaxations with a learned potential, and not DFT (72 atoms): 18 s on one shared H100.", "rev-vdW-DF2 relaxation of a slab, 6 runs (64 to 72 atoms): 18 to 407 s each on 16 vCPUs (AMD EPYC, Intel Xeon).", "rev-vdW-DF2 single point on a slab, with a search for lower electronic states, 3 runs (64 to 72 atoms): 18 to 173 s each on 16 vCPUs (AMD EPYC).", "r²SCAN+rVV10 single point on a slab, with a search for lower electronic states, 2 runs (64 to 72 atoms): 67 to 127 s each on 16 vCPUs (AMD EPYC).", "optB88-vdW single point on a slab, with a search for lower electronic states, 2 runs (64 to 72 atoms): 24 to 84 s each on 16 vCPUs (AMD EPYC, Intel Xeon).", "RPBE single point on a slab, with a search for lower electronic states, 2 runs (64 to 72 atoms): 18 to 52 s each on 16 vCPUs (AMD EPYC, Intel Xeon).", "rev-vdW-DF2 force constants of an adsorbate by finite differences in the DFT code, 2 runs (72 atoms): 195 to 501 s each on 16 vCPUs (AMD EPYC, Intel Xeon)."]}